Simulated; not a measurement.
{"formula": "Ba2Zn4SnSi3", "space_group": "P-4m2", "property": "relaxed structure and formation energy", "method": {"name": "r²SCAN", "program": "dft", "known_error": "On alloys and other crystals with few anions or none in our tests, it missed measured formation enthalpies by 0.05 eV per atom and volumes by 1.5% on average. Its competing phases and elements may have used any of our builds. Put on one zero, their energies agreed within 0.13 meV per atom in nine of ten, but about one magnetic run in fifty ended in another state."}, "notes": ["A learned potential took the relaxation's first steps, and DFT finished it. No distortion of lower symmetry was looked for, except any that an order of spins or orbitals brings, so the crystal may be unstable against one.", "The values with spin–orbit coupling rest on a further run, with no atom moved. All the others leave it out.", "The hull is built from a list of measured and predicted phases of these elements, in the same method. Most of those were relaxed by a learned potential and then loosely by DFT, which in a few left the potential's cell as it was.", "The states at the Fermi level are averaged over about 0.1 eV.", "A label such as Zn1 counts that element's sites, in the structure's order.", "The formation energy is relative to bcc Ba, hcp Zn, grey Sn and diamond Si.", "Our list of phases has no other structure of this formula, so none was compared.", "r²SCAN puts grey tin, the reference for Sn, about 0.1 eV per atom too far below white tin, the metal (against the real difference in Mehl et al., arXiv:2010.07168). So a metal's formation energy can be about 0.1 eV too high for each Sn atom, as our fit to measured intermetallics also finds, with a wide scatter. That changes its energy above the hull only where elemental Sn is a competing phase."], "structure": {"cell": {"a": 4.503, "c": 10.714}, "sites": [["Ba", "2g", 0, 0.5, 0.238], ["Zn", "1a", 0, 0, 0], ["Zn", "1b", 0.5, 0.5, 0], ["Zn", "2g", 0, 0.5, 0.6426], ["Sn", "1c", 0.5, 0.5, 0.5], ["Si", "1d", 0, 0, 0.5], ["Si", "2g", 0, 0.5, 0.8758]], "relaxed_in": "r²SCAN", "before_relaxation": {"source": "a calculated one from the Alexandria database", "space_group": "P-4m2", "cell": {"a": 4.535, "c": 10.817}, "sites": [["Ba", "2g", 0, 0.5, 0.2374], ["Zn", "1a", 0, 0, 0], ["Zn", "1b", 0.5, 0.5, 0], ["Zn", "2g", 0, 0.5, 0.6441], ["Sn", "1c", 0.5, 0.5, 0.5], ["Si", "1d", 0, 0, 0.5], ["Si", "2g", 0, 0.5, 0.8772]]}}, "values": {"formation_energy_eV_per_atom": -0.336, "energy_above_hull_meV_per_atom": 45, "cohesive_energy_eV_per_atom": 3.06, "band_gap_eV": 0.0, "states_at_fermi_level_per_eV_per_atom": 0.15, "unenhanced_sommerfeld_coefficient_mJ_per_K2_per_mol_of_atoms": 0.36, "density_g_per_cm3": 5.65, "volume_Å3_per_atom": 21.73, "magnetic_order": "none", "formation_energy_with_spin_orbit_eV_per_atom": -0.337, "band_gap_with_spin_orbit_eV": 0.0, "states_at_fermi_level_with_spin_orbit_per_eV_per_atom": 0.15, "dimensions_of_bonding": 3, "is_polar": false, "nearest_neighbours_Å": {"Zn–Si": 2.5, "Zn–Sn": 2.72, "Ba–Zn": 3.4}, "neighbours": {"Ba": "8 Zn (4 at 3.40 and 4 at 3.43 Å), 6 Si (4 at 3.41 and 2 at 3.60 Å) and 2 Sn at 3.60 Å [1 more Si at 3.88 Å]", "Zn1 and Zn2": "4 Si at 2.62 Å, 4 Zn at 3.18 Å and 4 Ba at 3.40 Å", "Zn3": "3 Si (1 at 2.50 and 2 at 2.72 Å), 2 Sn at 2.72 Å and 4 Ba at 3.43 Å", "Sn": "4 Zn at 2.72 Å, 4 Si at 3.18 Å and 4 Ba at 3.60 Å [distorted cuboctahedron]", "Si1": "4 Zn at 2.72 Å, 4 Sn at 3.18 Å and 4 Ba at 3.60 Å [distorted cuboctahedron]", "Si2": "5 Zn (1 at 2.50 and 4 at 2.62 Å) and 4 Ba at 3.41 Å [1 more Ba at 3.88 Å]"}, "lowest_mixture_of_other_formulas": [{"formula": "BaZn2Si2", "space_group": "I4/mmm", "share_of_atoms": 0.75, "formation_energy_eV_per_atom": -0.352, "structure_is_from": "the Materials Project"}, {"formula": "BaZn2Sn2", "space_group": "P4/nmm", "share_of_atoms": 0.25, "formation_energy_eV_per_atom": -0.467, "structure_is_from": "the Materials Project"}], "energy_above_that_mixture_meV_per_atom": 45}, "notes_on_the_results": {"notes": ["No lower state came from starting with parallel spins.", "Its electrons could fill whole bands, but these overlap the next by at least 0.71 eV."]}, "run_times": {"relaxation_and_ground_state": ["The learned potential PET-MAD, first guess at the structure, which DFT may not use (10 atoms): 11 s on 4 vCPUs (AMD EPYC).", "r²SCAN single point, 5 runs (10 atoms): from 11 s (144 k-points, light settings) to 23 s (384 k-points) on 4 vCPUs (Intel Xeon), summing to 91 s.", "r²SCAN relaxation (10 atoms, 192 k-points, 5 steps): 11 s on 16 vCPUs (AMD EPYC).", "r²SCAN single point with band energies (10 atoms, 196 k-points, bands at 121 k-points): 8 s on 16 vCPUs (AMD EPYC).", "r²SCAN single point with density of states (10 atoms, 147 k-points, 1,176-point k-mesh for the density of states): 9 s on 16 vCPUs (AMD EPYC).", "r²SCAN+SOC single point with density of states (10 atoms, 147 k-points, 1,176-point k-mesh for the density of states): 30 s on 16 vCPUs (AMD EPYC).", "Together these used 22 vCPU-minutes."]}}